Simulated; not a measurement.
{"formula": "V5O6(BO3)", "space_group": "Cmc2_1", "property": "magnetic ground state among collinear orders", "method": {"name": "r²SCAN+U (U = 1 eV on V)", "program": "dft", "known_error": "On oxides and halides with a U in our tests, it told rightly whether a magnet has a net moment or is an antiferromagnet in 158 of 184, missed measured ordered moments by 0.3 μB on average, and gave an order to 10 of 11 that really have none. Its competing phases and elements may have used any of our builds. Put on one zero, their energies agreed within 0.13 meV per atom in nine of ten, but about one magnetic run in fifty ended in another state."}, "notes": ["The moments are spins alone, and a site's is that within a sphere whose radius is about 0.4 of its atom's shortest bond.", "A label such as V1 counts that element's sites, in the structure's order.", "In our tests on oxides, the gap in r²SCAN with a U missed measured ones by 0.5 eV on average, and was about as often too wide as too narrow."], "caution": "Some of these results are doubtful; see the notes after them.", "values": {"magnetic_order": "antiferromagnetic", "kind_of_order_is_decided_in_this_method": true, "net_moment_μB_per_formula_unit": 0.0, "site_moments_μB": {"V1": [1.45, -1.45], "V2": [1.39, -1.39], "V3": [1.41, -1.41], "V4": [1.52, -1.52], "O7": 0.0}, "list_of_orders": [{"order": "spins opposed in all of the V1–V3 pairs at 2.95 Å, none of the V2–V3 pairs at 2.97 Å, none of the V4–V4 pairs at 3.01 Å, none at 3.03 Å, none of the V2–V3 pairs at 3.38 Å, none of the V2–V4 pairs at 3.59 Å, none of the V3–V4 pairs at 3.68 Å and all of the V4–V4 pairs at 5.43 Å", "energy_meV_per_magnetic_atom": -2.6}, {"order": "spins opposed in half of the V1–V3 pairs at 2.95 Å, none of the V2–V3 pairs at 2.97 Å, half of the V4–V4 pairs at 3.01 Å, half at 3.03 Å, none of the V2–V3 pairs at 3.38 Å, 1/4 of the V2–V4 pairs at 3.59 Å, 1/4 of the V3–V4 pairs at 3.68 Å and half of the V4–V4 pairs at 5.43 Å", "energy_meV_per_magnetic_atom": -0.4}, {"order": "parallel spins", "energy_meV_per_magnetic_atom": 0}, {"order": "the ground state's order (spins opposed in none of the V1–V3 pairs at 2.95 Å, all of the V2–V3 pairs at 2.97 Å, all of the V4–V4 pairs at 3.01 Å, none at 3.03 Å, half of the V2–V3 pairs at 3.38 Å, half of the V2–V4 pairs at 3.59 Å, all of the V3–V4 pairs at 3.68 Å and all of the V4–V4 pairs at 5.43 Å)", "energy_meV_per_magnetic_atom": 0.3}]}, "structure": {"cell": {"a": 6.021, "b": 15.772, "c": 8.188}, "sites": [["V", "4a", 0, 0.0563, 0], ["V", "4a", 0, 0.1979, 0.3678], ["V", "4a", 0, 0.2431, 0.0237], ["V", "8b", 0.2471, 0.3868, 0.2007], ["B", "4a", 0, 0.4878, 0.4674], ["O", "4a", 0, 0.0476, 0.6203], ["O", "4a", 0, 0.1424, 0.158], ["O", "4a", 0, 0.1658, 0.8382], ["O", "4a", 0, 0.3068, 0.261], ["O", "4a", 0, 0.4552, 0.0895], ["O", "8b", 0.1988, 0.4561, 0.4053], ["O", "8b", 0.2403, 0.1909, 0.5057]], "relaxed_in": "r²SCAN+U (U = 1 eV on V)", "starting_structure": "a calculated one from the Materials Project"}, "ground_state": {"method": "r²SCAN+U", "program": "dft", "energy_above_hull_meV_per_atom": 83}, "notes_on_the_results": {"notes": ["By their coarse meshes of k-points, the list's energies can be several meV off.", "Spins are opposed in all of the V2–V3 pairs at 2.91 Å and in none of the V1–V3 pairs at 2.95 Å. The pairs that O bridges at over 140° are V–O–V at 3.75 Å (161°), all opposed.", "This is the lowest state found from 81 collinear starts. The list's distances and energies, per V, are from rougher runs with fewer k-points, on the structure relaxed from parallel spins. With the two compared states relaxed and with the full k-points, this state lies 5.9 meV per V below parallel spins. The order that is lowest in the list ends 0.8 meV per V above this one. The list leaves out further states, from +1.2 up.", "In its magnetic order, a distortion shifts atoms by up to 0.01 Å, which is averaged out in the structure that is given.", "The electrons with a U may settle in several states, and this is the lowest that a search found in this cell."]}}